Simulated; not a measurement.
{"formula": "KSr2OsO5", "space_group": "Immm", "property": "electric field gradients and quadrupole couplings", "method": {"name": "r²SCAN", "program": "dft", "known_error": "These runs use the DFT code's usual PAW data, as the ground state did."}, "notes": ["The gradients are for atoms at rest. Vzz is the tensor's principal value of largest size. A coupling is the size of eQVzz/h, for the isotope's tabulated quadrupole moment Q (Stone, IAEA, INDC(NDS)-0833, 2021). A site's number counts its element's sites in the structure's order.", "Spin–orbit coupling is left out, which can move the gradients at and beside Os. In our tests it moved some heavy elements' by next to nothing, and Bi's in Bi₂Se₃ by over half.", "We haven't compared a gradient at Os with measurement, so the known error doesn't cover it.", "The gradients are those of the magnetic state, whose order, uneven filling of the orbitals or slight distortion can give a site a gradient or an asymmetry that the structure's symmetry forbids. Where it makes a site's atoms differ, the largest is given. An NQR line leaves out the hyperfine field of that order, which would split it.", "The gradient at Os depends on how its open d shell is filled, which spin–orbit coupling, left out here, can change. In our tests on four salts of Fe with nearly degenerate d orbitals, the splittings were mostly 1.6 to 3 times too large.", "The remaining notes are on the crystal's structure and ground state.", "With spin–orbit coupling a gap in r²SCAN is usually too narrow, so it needn't be nearer the real one than the gap without.", "The magnetic orders were compared without spin–orbit coupling, which is strong on Os, and can change which is lowest.", "r²SCAN can choose the wrong magnetic order, or give one to a crystal that really has none."], "caution": "The crystal's structure or ground state is in some doubt; see the notes after the results.", "structure": {"cell": {"a": 3.871, "b": 6.14, "c": 11.485}, "sites": [["K", "2a", 0, 0, 0], ["Sr", "4j", 0.5, 0, 0.2779], ["Os", "2c", 0.5, 0.5, 0], ["O", "2d", 0.5, 0, 0.5], ["O", "8l", 0, 0.2184, 0.3724]], "relaxed_in": "r²SCAN", "starting_structure": "a calculated one from the Alexandria database"}, "values": {"sites": {"K": {"Vzz_1e21_V_per_m2": 2.94, "asymmetry": 0.07, "isotope": "39K", "quadrupole_coupling_size_MHz": 4.29, "highest_NQR_line_MHz": 2.15}, "Sr": {"Vzz_1e21_V_per_m2": 4.61, "asymmetry": 0.51, "isotope": "87Sr", "quadrupole_coupling_size_MHz": 34.0, "highest_NQR_line_MHz": 5.54}, "Os": {"Vzz_1e21_V_per_m2": 15.2, "asymmetry": 0.56, "Vzz_axis": "along a (towards a neighbouring O)", "isotope": "189Os", "quadrupole_coupling_size_MHz": 316, "highest_NQR_line_MHz": 166}, "O1": {"Vzz_1e21_V_per_m2": 9.73, "asymmetry": 0.02, "isotope": "17O", "quadrupole_coupling_size_MHz": 6.02, "highest_NQR_line_MHz": 1.81}, "O2": {"Vzz_1e21_V_per_m2": 6.14, "asymmetry": 0.08, "isotope": "17O", "quadrupole_coupling_size_MHz": 3.8, "highest_NQR_line_MHz": 1.14}}}, "ground_state": {"method": "r²SCAN", "program": "dft", "energy_above_hull_meV_per_atom": 0, "magnetic_order": "antiferromagnetic"}, "notes_on_the_results": {"notes": ["By Löwdin's projections in the DFT code, Os's d orbitals hold 5.76 electrons, and dxy + dx²−y² − (dxz + dyz)/2 − dz² is +0.09, with z along the axis of Vzz. These counts move charge from anions to cations, so they compare only between sites with like neighbours, and to about 0.03 electron. A positive imbalance makes Vzz more positive, but uneven p orbitals, which aren't counted, often outweigh it.", "The remaining notes are on the crystal's structure and ground state.", "Without a U, the gap in r²SCAN of a compound with moments on an open d shell can be several times too narrow."]}, "run_times": {"this_property": ["r²SCAN single point with electric field gradients (18 atoms, 150 k-points, spin-polarised): 41 s on 4 vCPUs (Intel Xeon).", "r²SCAN single point (18 atoms, 150 k-points, spin-polarised): 16 s on 16 vCPUs (Intel Xeon).", "Together these used 7.0 vCPU-minutes."]}}